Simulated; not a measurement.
{"formula": "AcRu2B2", "space_group": "Fddd", "property": "plasma frequency and Fermi velocity", "method": {"name": "r²SCAN", "program": "The DFT code and BoltzTraP2 26.3.1", "known_error": "In our tests on 28 metals, its plasma frequencies missed the measured ones by 13% in the median and were mostly too high, most of all in the magnets Fe and FeSn, at 1.7 and 2.6 times the measured."}, "notes": ["BoltzTraP2 interpolated the bands from 621 irreducible k-points. The sums over the Fermi surface are at 300 K, without spin–orbit coupling. The plasma frequency is Drude's, unscreened. All electrons are taken to have one mean free path λ, which isn't calculated. Correlations that make electrons heavier are left out."], "structure": {"origin_choice": 2, "cell": {"a": 6.452, "b": 9.392, "c": 10.38}, "sites": [["Ac", "8a", 0.125, 0.125, 0.125], ["Ru", "16g", 0.125, 0.125, 0.4897], ["B", "16f", 0.125, 0.4521, 0.125]], "relaxed_in": "r²SCAN", "starting_structure": "a calculated one, made by putting other elements into a structure from the Materials Project or the Crystallography Open Database and relaxing it with the learned potential PET-OMat"}, "values": {"plasma_frequency_eV": 2.61, "rms_fermi_velocity_1e5_m_per_s": 3.09, "resistivity_times_mean_free_path_1e-16_ohm_m2": 25.4, "lowest_plasma_frequency_eV": 2.13, "highest_plasma_frequency_eV": 2.94, "resistivity_times_mean_free_path_along_best_axis_1e-16_ohm_m2": 20.4, "resistivity_times_mean_free_path_along_worst_axis_1e-16_ohm_m2": 32.2}, "ground_state": {"method": "r²SCAN", "program": "dft", "energy_above_hull_meV_per_atom": 0, "magnetic_order": "none"}, "notes_on_the_results": {"notes": ["The plasma frequency is 2.94 eV along c, 2.69 along b and 2.13 along a, with a root mean square of 2.61. On their own k-mesh, these sums have 0.43 states per eV and atom at the Fermi level.", "The resistivity times λ is 20.4 × 10⁻¹⁶ Ω m² along c, 26.4 along b and 32.2 along a, with a harmonic mean of 25.4."]}, "run_times": {"this_property": ["r²SCAN single point with band energies, 5 runs (10 atoms, 288 k-points): from 11 s (bands at 95 k-points) to 27 s (bands at 320 k-points) on 16 vCPUs (Intel Xeon), summing to 1.8 min.", "BoltzTraP2, band interpolation and Boltzmann transport, 3 runs (10 atoms, 8 bands): from 5 s (95 irreducible k-points) to 6 s (621 irreducible k-points) on 4 vCPUs (AMD EPYC), summing to 16 s.", "Together these used 30 vCPU-minutes."]}}